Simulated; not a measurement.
{"formula": "MoSe3SBr", "space_group": "P-1", "property": "refractive index and optical absorption", "method": {"name": "r²SCAN+rVV10 by independent particles, moved to HSE06's gap, without excitons, local fields, phonons or spin–orbit coupling", "program": "dft", "known_error": "In our tests on 54 crystals with direct gaps over 1.2 eV, it missed the refractive index measured below the gap by 3% on average, while Abbe numbers were about a quarter too high, and absorption near the edge was often only half the measured."}, "notes": ["Local fields would lower the index and the absorption most for light polarised perpendicular to its chains.", "The onsets share the error of HSE06's gap. We have no test on such crystals, and in our tests on other compounds of early transition metals HSE06 was usually wider than the measured gap, mostly an edge of absorption, by 0.4 to 1.0 eV.", "Coordinates of k are in the reciprocal axes of the conventional cell.", "The remaining notes are on the crystal's structure and ground state.", "The gap in r²SCAN+rVV10 is typically 20 to 30% too narrow, by our tests."], "structure": {"cell": {"a": 6.315, "b": 7.619, "c": 7.294, "alpha": 113.09, "beta": 100.7, "gamma": 103.97}, "sites": [["Mo", "2i", 0.2195, 0.4992, 0.0006], ["Se", "2i", 0.1268, 0.696, 0.3284], ["Se", "2i", 0.3939, 0.2004, 0.9073], ["Se", "2i", 0.4573, 0.5409, 0.752], ["S", "2i", 0.0177, 0.665, 0.8486], ["Br", "2i", 0.2506, 0.0791, 0.3837]], "relaxed_in": "r²SCAN+rVV10", "starting_structure": "a calculated one from the Open Quantum Materials Database"}, "values": {"refractive_index_at_long_wavelengths": 2.98, "electronic_permittivity": 8.85, "refractive_index_at_589_nm": 3.48, "refractive_index_at_589_nm_by_polarisation": {"at 12° from c": 3.02, "along a": 3.55, "nearly perpendicular to the ac plane": 3.84}, "birefringence_at_long_wavelengths": 0.516, "birefringence_at_589_nm": 0.816, "abbe_number": null, "onset_of_direct_absorption_at_1_per_μm_eV": 2.22, "onset_above_band_gap_eV": 0.35, "onset_of_direct_absorption_at_10_per_μm_eV": 2.55, "direct_absorption_at_589_nm_per_μm": 0, "efficiency_of_an_ideal_solar_cell_0.5_μm_thick_by_direct_absorption_percent": 15.2}, "ground_state": {"method": "r²SCAN+rVV10", "program": "dft", "energy_above_hull_meV_per_atom": 22, "magnetic_order": "none"}, "notes_on_the_results": {"notes": ["Every transition is moved up by 0.51 eV, which makes the least direct gap 2.11 eV, as in HSE06. The band gap in HSE06 is 1.87 eV, and without phonons nothing is absorbed between the two.", "The transition across r²SCAN+rVV10's least direct gap, at a point near k = (−0.17, 0.06, 0.52), is weak: its Kane energy 2|p|²/m is 0.10 eV, as a mean over polarisations. The first transition at that point whose mean Kane energy is 1 eV or more lies 0.83 eV higher.", "Some polarisation reaches 1 per μm at 2.14 eV, and at 2.40 eV all of them do, a spread of 0.26 eV. The first polarisation lies at 5° from a and the last at 24° from c, 71° apart.", "Up to 9 eV, the mean ε₂, smoothed by 0.1 eV, has a peak of 14 at 3.8 eV.", "The mean index rises by 0.5680 from 656 to 486 nm, for an Abbe number of 4.4, which doesn't count, since the crystal absorbs at or near those wavelengths.", "Sunlight (AM1.5G) offers 17.6 mA/cm² above the band gap of 1.87 eV, of which a film 500 nm thick on a mirror, with no reflection at its front, absorbs 10.6 by direct transitions. With only the radiative loss of a perfect absorber with that gap, a film's efficiency would be 15.2%."]}, "run_times": {"this_property": ["HSE06 single point with band energies (12 atoms, 60 k-points, bands at 9 k-points): 16 s on 32 vCPUs (AMD EPYC).", "r²SCAN+rVV10 single point with independent-particle optics (12 atoms, 80 k-points, 140 bands, k·p interpolation between the k-points): 40 s on 16 vCPUs (Intel Xeon).", "r²SCAN+rVV10 single point with independent-particle optics (12 atoms, 80 k-points, 1 k-point for the optics, 32 empty bands): 27 s on 16 vCPUs (Intel Xeon).", "Together these used 26 vCPU-minutes."]}}